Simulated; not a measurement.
{"formula": "CsKPaCl6", "space_group": "P-31c", "property": "relaxed structure and formation energy", "method": {"name": "r²SCAN+rVV10", "program": "dft", "known_error": "On compounds of Pa to Cm in our tests, with or without rVV10, it missed over 50 measured formation enthalpies by 0.07 to 0.08 eV per atom and 147 volumes by 2.2% on average. Its competing phases and elements may have used any of our builds. Put on one zero, their energies agreed within 0.13 meV per atom in nine of ten, but about one magnetic run in fifty ended in another state."}, "notes": ["A learned potential took the relaxation's first steps, and DFT finished it. No distortion of lower symmetry was looked for, except any that an order of spins or orbitals brings, so the crystal may be unstable against one.", "The values with spin–orbit coupling rest on a further run, with no atom moved and the spins started along c. All the others leave it out. With Pa to Cm we haven't tested the coupling's effect on the formation energy against measurement, and it can differ much between functionals and between programs.", "The hull is built from a list of measured and predicted phases of these elements, in the same method. Most of those were relaxed by a learned potential and then loosely by DFT, which in a few left the potential's cell as it was.", "In our tests the cohesive energies of Th to Cm missed by up to 1 eV per atom.", "The formation energy is relative to bcc Cs, bcc K, tetragonal Pa and Cl₂ molecules.", "Our list of phases has no other structure of this formula, so none was compared.", "Few compounds of Pa have been made, so a missing competing phase is likelier than usual.", "A partly filled 5f shell has several states in r²SCAN, and a calculation can end in one that is up to 0.1 eV per atom above the lowest, with another gap and another ranking of the magnetic orders.", "The moments on protactinium are the spins alone, without the orbital moment, which opposes the spin and is usually as large or larger. The real moments on protactinium, and their order, may be quite different, or they may vanish.", "Protactinium has no stable isotope, so this crystal is radioactive.", "With spin–orbit coupling a gap in r²SCAN+rVV10 is usually too narrow, so it needn't be nearer the real one than the gap without.", "r²SCAN+rVV10 can choose the wrong magnetic order, or give one to a crystal that really has none."], "caution": "Some of these results are doubtful; see the notes after them.", "values": {"formation_energy_eV_per_atom": -2.334, "energy_above_hull_meV_per_atom": 53, "cohesive_energy_eV_per_atom": 4.16, "band_gap_eV": 1.33, "gap_is_direct": true, "least_direct_gap_eV": 1.33, "density_g_per_cm3": 3.28, "volume_Å3_per_atom": 34.65, "magnetic_order": "ferromagnetic", "kind_of_order_is_decided_in_this_method": false, "net_moment_μB_per_formula_unit": 1.0, "formation_energy_with_spin_orbit_eV_per_atom": -2.333, "band_gap_with_spin_orbit_eV": 1.07, "dimensions_of_bonding": 3, "is_polar": false, "nearest_neighbours_Å": {"Pa–Cl": 2.65, "K–Cl": 3.16, "Cs–Cl": 3.49}, "neighbours": {"Cs": "6 Cl at 3.49 Å", "K": "6 Cl at 3.16 Å", "Pa": "6 Cl at 2.65 Å [PaCl₆ octahedron, angles 85 to 93°]", "Cl": "1 Pa at 2.65 Å, 1 K at 3.16 Å and 1 Cs at 3.49 Å"}, "lowest_mixture_of_other_formulas": [{"formula": "Cs2PaCl6", "space_group": "P-3m1", "share_of_atoms": 0.5, "formation_energy_eV_per_atom": -2.435, "structure_is_by_analogy": true}, {"formula": "K2PaCl6", "space_group": "P2_1/c", "share_of_atoms": 0.5, "formation_energy_eV_per_atom": -2.341, "structure_is_from": "Alexandria"}], "energy_above_that_mixture_meV_per_atom": 53}, "structure": {"cell": {"a": 8.189, "c": 10.741}, "sites": [["Cs", "2c", "1/3", "2/3", 0.25], ["K", "2b", 0, 0, 0], ["Pa", "2d", "2/3", "1/3", 0.25], ["Cl", "12i", 0.0765, 0.3901, 0.6107]], "relaxed_in": "r²SCAN+rVV10", "before_relaxation": {"source": "a calculated one from the Alexandria database", "space_group": "P-31c", "cell": {"a": 8.212, "c": 11.961}, "sites": [["Cs", "2c", "1/3", "2/3", 0.25], ["K", "2b", 0, 0, 0], ["Pa", "2d", "2/3", "1/3", 0.25], ["Cl", "12i", 0.0763, 0.392, 0.623]]}}, "notes_on_the_results": {"notes": ["The magnetic order is undecided, since the lowest states are too close to rank with confidence. The spins lie 7.2 Å or more apart and hardly couple, so they would be paramagnetic at all but the lowest temperatures.", "The band gap is direct, at a point near k = (0.33, 0.33, 0.29). Both edges of the gap belong to the majority spin. The valence bands are as high at Γ, to within 0.01 eV. r²SCAN puts the filled 5f levels of protactinium too high and the empty ones too low, so the real gap may be much wider than r²SCAN's, as it was by 1.5 to 2 eV in our tests of three dioxides. Here k is in the reciprocal axes of the conventional cell."]}, "run_times": {"relaxation_and_ground_state": ["The learned potential PET-MAD, first guess at the structure, which DFT may not use (18 atoms): 13 s on 4 vCPUs (AMD EPYC).", "r²SCAN+rVV10 single point, 6 runs (18 atoms): from 11 s (12 k-points, light settings) to 40 s (24 k-points, spin-polarised, light settings) on 4 vCPUs (Intel Xeon), summing to 2.6 min.", "r²SCAN+rVV10 single point, 7 runs (spin-polarised): from 12 s (18 atoms, 32 k-points, light settings) to 59 s (36 atoms, 12 k-points, light settings) on 16 vCPUs (Intel Xeon), summing to 3.9 min.", "r²SCAN+rVV10 relaxation (18 atoms, 18 k-points, spin-polarised, 6 steps): 31 s on 16 vCPUs (Intel Xeon).", "r²SCAN+rVV10 single point with band energies, 3 runs (18 atoms, spin-polarised): from 19 s (12 k-points, bands at 12 k-points) to 36 s (81 k-points, bands at 34 k-points) on 16 vCPUs (Intel Xeon), summing to 89 s.", "r²SCAN+rVV10+SOC single point with band energies, 2 runs (18 atoms, 12 k-points): 53 s (bands at 12 k-points) and 68 s (with a search for the band edges over many further k-points) on 16 vCPUs (Intel Xeon).", "Together these used 2.3 vCPU-hours."]}}